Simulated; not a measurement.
{"formula": "Rb2TlNpO6", "space_group": "I4/mmm", "property": "electric field gradients and quadrupole couplings", "method": {"name": "r²SCAN", "program": "dft", "known_error": "In our tests on 74 crystals, 83 quadrupole couplings of various elements lay typically 10% from the measured ones, and within 25% four times in five, though small ones can be far off."}, "notes": ["The gradients are for atoms at rest. Vzz is the tensor's principal value of largest size. A coupling is the size of eQVzz/h, for the isotope's tabulated quadrupole moment Q (Stone, IAEA, INDC(NDS)-0833, 2021). A site's number counts its element's sites in the structure's order. The gradients are calculated with harder PAW data than usual, which can change the gradients at elements other than Np by about a tenth.", "Spin–orbit coupling is left out, which can move the gradients at and beside Tl and Np. In our tests it moved some heavy elements' by next to nothing, and Bi's in Bi₂Se₃ by over half.", "The remaining notes are on the crystal's structure and ground state.", "Where empty 5f levels set the gap, that in r²SCAN can be far narrower than a hybrid functional's, and we haven't tested it against measurement.", "With spin–orbit coupling a gap in r²SCAN is usually too narrow, so it needn't be nearer the real one than the gap without."], "structure": {"cell": {"a": 6.267, "c": 8.446}, "sites": [["Rb", "4d", 0, 0.5, 0.25], ["Tl", "2a", 0, 0, 0], ["Np", "2b", 0, 0, 0.5], ["O", "4e", 0, 0, 0.2386], ["O", "8h", 0.2827, 0.2827, 0]], "relaxed_in": "r²SCAN", "starting_structure": "a calculated one from the Alexandria database"}, "values": {"sites": {"Rb": {"Vzz_1e21_V_per_m2": 1.67, "asymmetry": 0.0, "isotope": "87Rb", "quadrupole_coupling_size_MHz": 5.41, "highest_NQR_line_MHz": 2.7}, "Tl": {"Vzz_1e21_V_per_m2": -75.9, "asymmetry": 0.0}, "Np": {"Vzz_1e21_V_per_m2": -31.3, "asymmetry": 0.0, "Vzz_axis": "along c"}, "O1": {"Vzz_1e21_V_per_m2": 14.5, "asymmetry": 0.0, "isotope": "17O", "quadrupole_coupling_size_MHz": 9.0, "highest_NQR_line_MHz": 2.7}, "O2": {"Vzz_1e21_V_per_m2": 5.43, "asymmetry": 0.35, "isotope": "17O", "quadrupole_coupling_size_MHz": 3.36, "highest_NQR_line_MHz": 0.986}}}, "ground_state": {"method": "r²SCAN", "program": "dft", "energy_above_hull_meV_per_atom": 40, "magnetic_order": "none"}, "run_times": {"this_property": ["r²SCAN single point with electric field gradients (10 atoms, 6×6×6 k-mesh, 800 eV cutoff): 14 s on 4 vCPUs (AMD EPYC)."]}}